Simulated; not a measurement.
{"formula": "Mg2Pb", "space_group": "Fm-3m", "property": "the elastic constants, and the bulk, shear and Young's moduli, in a hybrid", "method": {"name": "small strains in a hybrid, starting from the crystal as relaxed in r²SCANh", "program": "dft", "run_in": "r²SCANh", "as_run": ["The DFT code strained the relaxed crystal in r²SCANh. Its stresses are corrected for a coarse k-mesh by runs of r²SCAN."], "in_general": "The crystal is strained slightly along each independent direction, in the hybrid that relaxed it and its own magnetic order. Each cell's atoms are relaxed on a coarse k-mesh, and r²SCAN's change of stress on a fine one corrects for that, except in a magnetic or correlated insulator, or where a strain nearly closes r²SCAN's gap. The moduli are Hill's means at 0 K. The DFT code relaxes the crystal and each strained cell's atoms, and gives the stresses. Our own scripts combine them and fit the constants."}, "notes": ["The DFT code strained the relaxed crystal in r²SCANh. Its stresses are corrected for a coarse k-mesh by runs of r²SCAN."], "structure": {"cell": {"a": 6.809}, "sites": [["Mg", "8c", 0.25, 0.25, 0.25], ["Pb", "4a", 0, 0, 0]], "relaxed_in": "r²SCANh", "starting_structure": "a measured one from the Crystallography Open Database"}, "values": {"bulk_modulus_in_GPa": 44, "shear_modulus_in_GPa": 35, "Young's_modulus_in_GPa": 82}, "notes_on_the_results": {"notes": ["Elastic constants in GPa (atoms relaxed under strains of about 1%): C₁₁ = 83.6, C₁₂ = 23.9, C₄₄ = 38.3.", "A polycrystal, by Hill's mean: bulk modulus 43.8 GPa, shear modulus 34.7 GPa, Young's modulus 82.3 GPa, Poisson's ratio 0.19.", "Held at the hybrid's lattice and not its own, and with its atoms relaxed, r²SCAN gives a bulk modulus of 43.8 GPa and a shear modulus of 33.5 GPa."]}, "run_times": {"this_calculation": ["r²SCAN relaxation in a fixed cell for the elastic constants (3 atoms, 15×15×15 k-mesh, 1 step): 4 s on 4 vCPUs (AMD EPYC).", "r²SCAN relaxation in a fixed cell for the elastic constants, 2 runs (3 atoms, 15×15×15 k-mesh): 10 s (3 steps) and 12 s (2 steps) on 16 vCPUs (AMD EPYC).", "r²SCANh relaxation in a fixed cell for the elastic constants, 2 runs (3 atoms, 5×5×5 k-mesh, 2 steps): 29 to 32 s each on 16 vCPUs (AMD EPYC).", "r²SCAN single point for the elastic constants, 4 runs (3 atoms): from 1 s (5×5×5 k-mesh) to 28 s (15×15×15 k-mesh) on 4 vCPUs, summing to 42 s.", "Together these used 25 vCPU-minutes."]}}